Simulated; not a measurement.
{"reaction": "[VO(O₂)(OH)(H₂O)₂] + H₂O₂ ⇌ [VO(HO₂)(O₂)(H₂O)₂] + H₂O", "what": "Exchange of hydroxide, oxide or water for H₂O₂, to give V(V) with 2 × peroxide, at a net charge of 0", "ligand": {"name": "peroxide", "as_a_neutral_molecule": "H₂O₂", "SMILES_without_its_movable_protons,_and_with_its_donors_numbered": "[O-:1][O-:2]"}, "about": "An equilibrium in water at 25 °C and infinite dilution, of the sort that decides what wet etches, cleans and polishes dissolve and keep in solution. A complex here has one central atom, and is given in its lowest form found, with whatever number of bound waters that has. Ions and ligands are crossed to fill series, so many of these species would really precipitate, polymerise or react further, or form too slowly to be seen, and none of that is considered.", "series": ["Exchange of hydroxide, oxide or water for H₂O₂, to give M(V) with 2 × peroxide, at a net charge of 0", "Exchange of hydroxide, oxide or water for L, with a charge of 0, to give V(V) with 2 × L, at a net charge of 0", "Exchange of hydroxide, oxide or water for H₂O₂, to give V(V) with n × peroxide, at a net charge of 0", "Exchange of hydroxide, oxide or water for H₂O₂, to give V(V) with 2 × peroxide, at a net charge of q"], "method": {"solvent": "There are two models of the water, both inside a continuum. The fuller one gives each solute 12 explicit outer waters, beyond any that are bound to its centre. The other has no outer waters. The continuum has no hydrogen bonds, and hydrates small or highly charged ions too weakly, so without outer waters a reaction that neutralises charge is often too favourable by many powers of ten.", "structures": "The learned potential OrbMol-v2, with a cheap continuum and corrections from DFT, searched the number of bound waters, the donors, the protons' places, the shape and the conformation. The lowest forms were then relaxed in B3LYP-D4 by PySCF, in C-PCM water with SMD's radii, with def2-SVP on H to F, def2-TZVP on heavier atoms (less the main groups' f functions), and diffuse functions on N, chalcogens and halogens. They were ranked by their free energy in ωB97M-V, the main method, less 8 kJ/mol for each bound water, which is our estimate of its gain from outer waters. The lowest was given outer waters, as were any close second and any likely form with one or two more bound waters, which may last only among outer ones. The lowest of those was then taken, by that method and the potential's vibrations, or by DFT's own where those were in doubt. It's used in every method. The model with no outer waters uses the form from which that cluster was begun, which needn't be its own lowest. Except under its clusters, a species is described below as it is with no outer waters.", "outer_waters": "The learned potential searched about 250 arrangements of the outer waters on that form, and B3LYP-D4 relaxed the whole of the likeliest cluster in which the solute keeps its protons and ligands. Its vibrations are from one-sided differences of DFT's forces, less the potential's estimate of their anharmonic error. A solute X has the chemical potential of X(H₂O)₁₂, less that of (H₂O)₁₂ at a twelfth of the liquid's concentration. One minimum so stands for the liquid's many arrangements. Bound waters may come off as it relaxes, which leaves more than 12 outer ones, and those further ones are subtracted at water's own chemical potential. The solute's conformation isn't searched again among the waters, so it may keep an inner hydrogen bond that they would really open. A free ligand, or an ion with only water's ligands, usually has the mean of two or three independent searches. Any CCSD(T) value with outer waters is ωB97M-V's, plus what CCSD(T) changes in the reaction without them, in which each proton is for this counted as H₃O⁺ less H₂O. There is none if a species has another form among the waters.", "free_energies": "All methods share the terms for nuclear motion: a rigid rotor with B3LYP-D4's unscaled harmonic vibrations, from differences of its forces, with Grimme's free-rotor entropy for modes under about 100 cm⁻¹. Small imaginary wavenumbers, which waters' nearly free turns often give, count as real. The terms include the spin's multiplicity and the symmetry number, which for a complex and its clusters is that of its donors on the nearest ideal polyhedron, halved if it's chiral and its ligand isn't. A linear complex has the whole molecule's, if that is larger. Other forms, conformers and orbital degeneracy aren't counted. Solutes are at 1 mol/L, and water is the pure liquid.", "stand_ins": "So it searched again, with a closed-shell element standing in for the centre, for the outer waters of [VO(O₂)(OH)(H₂O)₃], and for the outer waters of [VO(HO₂)(O₂)(H₂O)]. DFT relaxed both results with the real element, and the second was taken if it was clearly lower or a new form.", "energies": "Final energies are single points by PySCF, in the def2-TZVPD basis with density fitting, in SMD's continuum of water at 25 °C, with SMD18's radii for Br and I and at least 2 Å for each metal. Elements past Kr have def2's scalar-relativistic core potentials, and there is no other relativity, no spin–orbit coupling and no counterpoise correction. The second continuum is C-PCM, with 1.2 times the van der Waals radii (1.32 Å for H, and at least 2.4 Å for metals) and no surface tensions. The values in a vacuum are on the same structures. There most ions with two or more negative charges don't bind their last electrons, which only the basis holds in. CCSD(T) is a composite estimate of its basis limit in a vacuum, with ωB97M-V's solvation energy added: Hartree–Fock in quadruple zeta, MP2's correlation extrapolated from triple and quadruple zeta (both by PySCF), and Psi4's DLPNO-CCSD(T) less its local MP2 in triple zeta, with its normal cut-offs, but for a tight one on pairs and looser ones on triples. The bases are jun-cc-pV(n+d)Z for H, B to F and Al to Cl, cc-pwCVnZ for the d block, and aug-cc-pwCVnZ less its highest diffuse shell for the heavier p block, with core potentials from Cu on. The d block's outer cores and the heavier p block's d shells are correlated, and other cores are frozen. On 14 small reactions of ours, the local approximation was 0.014 eV (0.6% of their mean size) from canonical CCSD(T) on average, and at most 0.04 eV (3%), and bound every complex a little too weakly. The local approximation can err more for a metal's oxo ions than for other species. On seven such reactions it was within 0.04 eV of canonical CCSD(T) for four, and off by 1.0, 2.2 and 2.3 powers of ten for the rest, the last being for HMnO₄'s pKa with no outer waters, which it puts at −2.0 against the canonical −4.3 (about 50% off).", "water": "With outer waters, a water molecule's chemical potential is the step from (H₂O)₁₂ to (H₂O)₁₃, by the means of about 16 searches of each. Without them, it's that of one molecule in the continuum, at 55.34 mol/L.", "properties": "Charges, spins and Wiberg's bond orders are of ωB97M-V's orbitals in SMD, in intrinsic atomic orbitals that are built on the free atoms' Hartree–Fock orbitals. The frontier levels are that calculation's too, where the lowest empty one is often a diffuse state, and the dipole is about the centre of mass.", "tests": "Of 464 species that were searched again with twice the starts, 13 came out over 14 kJ/mol lower with outer waters, which is 2.5 powers of ten in a constant, and 13 as much higher. The largest fall was 25 kJ/mol. Of 925 searches of outer waters on ions that had several, 1 ended over 25 kJ/mol above their middle one, or the lower of two. Such a stray is left out, but wouldn't be noticed in a complex with a ligand, which nearly always has only one. In 189 reactions with no outer waters, ωB97M-V/def2-QZVPPD was 2.9 kJ/mol from the main method on average (4.2% of their free energies' mean size). In 189 reactions with no outer waters, ωB97M-V by Psi4 was 0.9 kJ/mol from the main method on average (1.3% of their free energies' mean size).", "runs": "The runs below include those on rival forms, whose warnings needn't apply to the forms that are used."}, "results": [{"model": "with 12 outer waters", "equation": "[VO(O₂)(OH)(H₂O)₂] + H₂O₂ ⇌ [VO(HO₂)(O₂)(H₂O)₂] + H₂O", "known_error": "We found too few measured constants of this sort to check it. As a rough guide, this is the check of our binding constants. Against 553 binding constants that were measured, or follow from measured constants, ωB97M-V's values with 12 outer waters were 2.5 powers of ten off on average (50% of their mean size), with a mean error of +1.8.", "scatter": "Independent searches of one solute's outer waters scatter by about 6 kJ/mol, which here is a standard deviation of about 1.5 in the value.", "log₁₀ K of exchange": {"ωB97M-V": 4.9, "PBE0-D3(BJ)": 5.6, "r²SCAN-D4": 5.7}, "agreement": "The 3 methods agree in sign, and span 0.8, or 16% of ωB97M-V's value. They share the structures and the model of the water, whose errors aren't in that spread."}, {"model": "with no outer waters", "equation": "[VO(O₂)(OH)(H₂O)₃] + H₂O₂ ⇌ [VO(HO₂)(O₂)(H₂O)] + 3 H₂O", "known_error": "We found too few measured constants of this sort to check it. As a rough guide, this is the check of our binding constants. Against 553 binding constants that were measured, or follow from measured constants, ωB97M-V's values with no outer waters were 9.3 powers of ten off on average (185% of their mean size), with a mean error of +9.3.", "log₁₀ K of exchange": {"ωB97M-V": 8.1, "PBE0-D3(BJ)": 9.7, "r²SCAN-D4": 8.9, "LC-ωPBE-D3(BJ)": 9.5, "CCSD(T)": 7.6}, "agreement": "The 5 methods agree in sign, and span 2.1, or 26% of ωB97M-V's value. They share the structures and the model of the water, whose errors aren't in that spread.", "in_another_continuum": {"ωB97M-V in C-PCM": 6.8}}], "free_energy's_parts_kJ_per_mol": {"ωB97M-V energy in a vacuum": 31.2, "ωB97M-V SMD solvation": -32.1, "B3LYP-D4 nuclear motion, with spin and symmetry": -45.4, "total with no outer waters": -46.3, "ωB97M-V change to the model with outer waters": 18.2, "total with 12 outer waters": -28.1}, "species": [{"species": "[VO(O₂)(OH)(H₂O)₃]", "spin": "singlet", "coordination_number": 7, "shape": "distorted pentagonal bipyramidal", "opposite_each_other": ["H₂O and H₂O", "H₂O and O"], "bonds_to_the_centre": [{"donor": "O of O₂", "B3LYP-D4_lengths_Å": [1.876, 1.876], "ωB97M-V_bond_orders": [0.73, 0.73]}, {"donor": "O", "B3LYP-D4_lengths_Å": [1.583], "ωB97M-V_bond_orders": [2.06]}, {"donor": "OH", "B3LYP-D4_lengths_Å": [1.898], "ωB97M-V_bond_orders": [0.65]}, {"donor": "H₂O", "B3LYP-D4_lengths_Å": [2.146, 2.147, 2.407], "ωB97M-V_bond_orders": [0.29, 0.29, 0.12]}], "ωB97M-V_charges_e": {"V": 1.41, "O₂": -0.85, "O": -0.49, "OH": -0.5, "H₂O, on average": 0.14}, "most_positive_proton": {"on": "O", "ωB97M-V_charge_e": 0.434, "B3LYP-D4_bond_length_Å": 0.972}, "ωB97M-V_levels_eV": {"highest filled": -9.235, "lowest empty": 0.18}, "ωB97M-V_dipole_D": 9.4, "ωB97M-V_SMD_solvation_energy_kJ_per_mol": -136.9, "CCSD_T1_diagnostic": 0.0271, "B3LYP-D4_zero_point_energy_kJ_per_mol": 255.1, "symmetry_number": 1, "searched": {"relaxations by the learned potential": 396, "constitutions ranked by DFT": 59, "forms that DFT began to relax": 9}, "other_forms": [{"form": "[VO(O₂)(OH)(H₂O)₂]", "spin": "singlet", "shape": "trigonal prismatic", "donors": {"O of O₂": 2, "O": 1, "H₂O": 2, "OH": 1}, "free_energy_above_it_with_no_outer_waters_kJ_per_mol": {"ωB97M-V": -20.4, "PBE0-D3(BJ)": -26.9, "r²SCAN-D4": -21.2, "LC-ωPBE-D3(BJ)": -24.4}}, {"form": "[VO(HO₂)(OH)₂]", "spin": "singlet", "shape": "tetrahedral", "donors": {"O of HO₂": 1, "OH": 2, "O": 1}, "the_ligands'_movable_protons_are_on": {"O": 1}, "free_energy_above_it_with_no_outer_waters_kJ_per_mol": {"ωB97M-V": -26.1, "PBE0-D3(BJ)": -36.5, "r²SCAN-D4": -19.5, "LC-ωPBE-D3(BJ)": -33.6}}], "forms_compared_with_outer_waters": {"about": "Each is from its own search, and as DFT left it. Their free energies are by ωB97M-V and the learned potential's vibrations, and are unsure by about 10 kJ/mol. ", "forms": [{"form": "[VO(O₂)(OH)(H₂O)₂]", "spin": "singlet", "shape": "trigonal prismatic", "donors": {"O of O₂": 2, "O": 1, "OH": 1, "H₂O": 2}, "free_energy_kJ_per_mol": 0}, {"form": "[VO(O₂)(OH)(H₂O)₃]", "spin": "singlet", "shape": "pentagonal bipyramidal", "donors": {"O of O₂": 2, "O": 1, "H₂O": 3, "OH": 1}, "free_energy_kJ_per_mol": 22}, {"form": "[VO(HO₂)(OH)₂]", "spin": "singlet", "shape": "tetrahedral", "donors": {"O of HO₂": 1, "OH": 2, "O": 1}, "the_ligands'_movable_protons_are_on": {"O": 1}, "free_energy_kJ_per_mol": 25}]}, "its_clusters_with_outer_waters": [{"its_form_in_this_cluster": {"form": "[VO(O₂)(OH)(H₂O)₂]", "spin": "singlet", "shape": "trigonal prismatic", "donors": {"O of O₂": 2, "O": 1, "OH": 1, "H₂O": 2}}, "hydrogen_bonds_given_to_the_outer_waters": 5, "hydrogen_bonds_taken_from_them": 5, "ωB97M-V_charge_on_them_e": 0.15, "B3LYP-D4_bonds_to_the_centre_Å": {"O of O₂": [1.84, 1.852], "O": [1.608], "OH": [1.84], "H₂O": [2.09, 2.137]}, "ωB97M-V_chemical_potential_less_that_with_no_outer_waters_kJ_per_mol": -20.9}]}, {"species": "H₂O₂", "spin": "singlet", "the_ligands'_movable_protons_are_on": {"O": 2}, "most_positive_proton": {"on": "O", "ωB97M-V_charge_e": 0.427, "B3LYP-D4_bond_length_Å": 0.975}, "ωB97M-V_most_negative_donor's_charge_e": -0.43, "ωB97M-V_levels_eV": {"highest filled": -11.226, "lowest empty": 1.436}, "ωB97M-V_dipole_D": 2.77, "ωB97M-V_SMD_solvation_energy_kJ_per_mol": -37.8, "CCSD_T1_diagnostic": 0.012, "B3LYP-D4_zero_point_energy_kJ_per_mol": 68.7, "symmetry_number": 2, "searched": {"relaxations by the learned potential": 88, "constitutions ranked by DFT": 1, "forms that DFT began to relax": 1}, "its_clusters_with_outer_waters": [{"hydrogen_bonds_given_to_the_outer_waters": 2, "hydrogen_bonds_taken_from_them": 3, "ωB97M-V_charge_on_them_e": 0.06, "ωB97M-V_chemical_potential_less_that_with_no_outer_waters_kJ_per_mol": 17.4}, {"hydrogen_bonds_given_to_the_outer_waters": 2, "hydrogen_bonds_taken_from_them": 3, "ωB97M-V_charge_on_them_e": 0.05, "ωB97M-V_chemical_potential_less_that_with_no_outer_waters_kJ_per_mol": 14.0}, {"hydrogen_bonds_given_to_the_outer_waters": 2, "hydrogen_bonds_taken_from_them": 3, "ωB97M-V_charge_on_them_e": 0.04, "ωB97M-V_chemical_potential_less_that_with_no_outer_waters_kJ_per_mol": 11.1}]}, {"species": "[VO(HO₂)(O₂)(H₂O)]", "spin": "singlet", "coordination_number": 6, "shape": "irregular, and nearest to pentagonal pyramidal", "bonds_to_the_centre": [{"donor": "O of O₂", "B3LYP-D4_lengths_Å": [1.823, 1.841], "ωB97M-V_bond_orders": [0.8, 0.76]}, {"donor": "O of HO₂", "B3LYP-D4_lengths_Å": [1.869], "ωB97M-V_bond_orders": [0.68]}, {"donor": "OH of HO₂", "B3LYP-D4_lengths_Å": [2.058], "ωB97M-V_bond_orders": [0.34]}, {"donor": "O", "B3LYP-D4_lengths_Å": [1.584], "ωB97M-V_bond_orders": [1.99]}, {"donor": "H₂O", "B3LYP-D4_lengths_Å": [2.058], "ωB97M-V_bond_orders": [0.32]}], "ωB97M-V_charges_e": {"V": 1.4, "O₂": -0.81, "HO₂": -0.29, "H₂O": 0.22, "O": -0.53}, "the_ligands'_movable_protons_are_on": {"O, bound to the centre": 1}, "most_positive_proton": {"on": "O", "ωB97M-V_charge_e": 0.454, "B3LYP-D4_bond_length_Å": 0.983}, "ωB97M-V_levels_eV": {"highest filled": -9.728, "lowest empty": 0.014}, "ωB97M-V_dipole_D": 7.18, "ωB97M-V_SMD_solvation_energy_kJ_per_mol": -114.4, "CCSD_T1_diagnostic": 0.0299, "B3LYP-D4_zero_point_energy_kJ_per_mol": 139.4, "symmetry_number": 0.5, "searched": {"relaxations by the learned potential": 528, "constitutions ranked by DFT": 81, "forms that DFT began to relax": 13}, "B3LYP-D4_harmonic_wavenumbers_cm⁻¹": "143 162 175 208 213 234 287 301 373 403 506 567 634 669 742 752 926 963 1039 1295 1597 3606 3719 3792", "B3LYP-D4_atoms_Å": "V 0.000 0.000 0.000; O 0.745 -1.379 -0.966; O 0.004 -1.815 0.176; O 0.589 1.108 1.385; O -0.339 0.209 2.019; O 1.310 1.143 -1.101; O -1.377 0.498 -0.603; H 1.443 0.876 -2.027; H 1.129 2.100 -1.113; H -1.137 0.751 2.207", "its_clusters_with_outer_waters": [{"its_form_in_this_cluster": {"form": "[VO(HO₂)(O₂)(H₂O)₂]", "spin": "singlet", "shape": "pentagonal bipyramidal", "donors": {"O of O₂": 2, "O of HO₂": 1, "OH of HO₂": 1, "H₂O": 2, "O": 1}, "the_ligands'_movable_protons_are_on": {"O, bound to the centre": 1}}, "hydrogen_bonds_given_to_the_outer_waters": 5, "hydrogen_bonds_taken_from_them": 4, "ωB97M-V_charge_on_them_e": 0.29, "B3LYP-D4_bonds_to_the_centre_Å": {"O of O₂": [1.859, 1.864], "O of HO₂": [1.88], "OH of HO₂": [2.023], "O": [1.598], "H₂O": [2.051, 2.411]}, "ωB97M-V_chemical_potential_less_that_with_no_outer_waters_kJ_per_mol": -15.7}], "the_first_cluster's_B3LYP-D4_atoms_Å": "V 0.000 0.000 0.000; O -0.180 -1.244 -1.369; O 1.002 -1.457 -0.589; O 0.941 -0.096 1.625; O -0.197 0.737 1.874; O -1.894 0.585 -0.529; O 0.673 1.278 -0.682; O -1.389 -1.557 1.208; H 0.153 1.714 2.067; H -2.634 -0.098 -0.453; H -2.229 1.461 -0.187; H -2.197 -1.757 0.689; H -0.884 -2.399 1.275; O -5.291 -0.334 1.706; H -5.701 0.517 1.493; H -4.479 -0.107 2.231; O 0.392 -3.663 0.953; H 1.023 -3.770 1.681; H 0.774 -2.953 0.386; O -2.434 -1.455 -4.204; H -2.618 -1.403 -5.154; H -2.186 -0.535 -3.936; O 1.152 4.925 0.812; H 0.603 4.658 0.037; H 0.844 5.813 1.049; O -1.742 1.042 -3.300; H -1.785 0.922 -2.326; H -2.422 1.703 -3.498; O -4.549 -2.222 -2.663; H -5.345 -1.782 -2.998; H -3.820 -1.937 -3.273; O -2.957 0.122 3.047; H -2.285 -0.343 2.511; H -2.709 1.072 3.015; O -0.407 3.794 -1.139; H -0.446 4.054 -2.072; H -0.001 2.898 -1.125; O 0.375 3.043 2.613; H -0.567 3.228 2.837; H 0.651 3.742 1.964; O -2.647 3.031 0.193; H -1.917 3.464 -0.318; H -3.475 3.329 -0.212; O -3.671 -1.292 -0.269; H -4.068 -1.625 -1.113; H -4.396 -0.993 0.333; O -2.356 2.898 2.900; H -2.546 3.047 1.942; H -2.958 3.484 3.383"}], "run_times": ["a search by a learned potential (OrbMol-v2, with a cheap continuum), with single points by B3LYP-D4 in C-PCM water in PySCF, 4 runs (3 to 16 atoms): 18 to 258 s each on 8 vCPUs (AMD EPYC, Intel Xeon).", "relaxation of the likeliest forms by B3LYP-D4 in C-PCM water, in PySCF, 5 runs (12 to 16 atoms): 91 to 432 s each on 8 vCPUs (AMD EPYC, Intel Xeon).", "a search by a learned potential (OrbMol-v2, with a cheap continuum), with single points and forces by B3LYP-D4 in C-PCM water in PySCF, 4 runs (15 to 19 atoms): 204 to 415 s each on 8 vCPUs (AMD EPYC).", "relaxation of the likeliest forms by B3LYP-D4 in C-PCM water, in PySCF, 3 runs (3 to 10 atoms): 17 to 61 s each on 4 vCPUs (AMD EPYC).", "vibrations by B3LYP-D4 in C-PCM water, in PySCF, 5 runs (3 to 12 atoms): 5 to 335 s each on 4 vCPUs (AMD EPYC, Intel Xeon).", "def2-TZVPD single points in PySCF, in four functionals in SMD water, and in ωB97M-V also in C-PCM and a vacuum, 16 runs (3 to 16 atoms): 11 to 613 s each on 4 vCPUs (AMD EPYC, Intel Xeon).", "vibrations by B3LYP-D4 in C-PCM water, in PySCF (15 atoms): 173 s on 16 vCPUs (AMD EPYC).", "a search for forms with more bound waters by a learned potential (OrbMol-v2, with a cheap continuum), with single points by B3LYP-D4 in C-PCM water in PySCF, 2 runs (13 to 15 atoms): 31 to 33 s each on 8 vCPUs (AMD EPYC).", "a search of outer waters by a learned potential (OrbMol-v2, with a cheap continuum), 9 runs (40 to 51 atoms): 528 to 1,283 s each on 32 vCPUs (AMD EPYC, Intel Xeon).", "relaxation with outer waters by B3LYP-D4 in C-PCM water, in PySCF, 15 runs (40 to 51 atoms): 251 to 1,855 s each on 16 vCPUs (AMD EPYC, Intel Xeon).", "a search of outer waters by a learned potential (OrbMol-v2, with a cheap continuum), with a closed-shell stand-in for the centre, 6 runs (45 to 51 atoms): 745 to 1,316 s each on 32 vCPUs (AMD EPYC, Intel Xeon).", "def2-TZVPD single points in PySCF, in three functionals in SMD water, 5 runs (45 to 51 atoms): 999 to 1,742 s each on 16 vCPUs (AMD EPYC, Intel Xeon).", "vibrations with outer waters by B3LYP-D4 in C-PCM water, in PySCF, 7 runs (40 to 51 atoms): 796 to 2,606 s each on 32 vCPUs (AMD EPYC).", "def2-TZVPD single points in PySCF, in three functionals in SMD water, 3 runs (40 atoms): 822 to 1,223 s each on 8 vCPUs (AMD EPYC)."]}